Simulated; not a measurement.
{"formula": "LuNbO4", "space_group": "P2/c", "property": "band gap under pressure", "method": {"name": "r²SCAN, from cells of slightly less and more volume with the shape and atoms relaxed, at 0 K", "program": "dft", "known_error": "In our tests of r²SCAN on nine mostly stiff crystals without moments, the gap's dE/d ln V was on average 1.0 eV from the measured one and its dE/dP 7 meV per GPa, though a soft crystal's error per GPa can be many times that."}, "notes": ["The remaining notes are on the crystal's structure and ground state.", "In a wide-gap oxide of Ti, V, Nb, Ta, Mo or W, the gap in r²SCAN is typically 0 to 15% below the measured edge of absorption, by our tests."], "caution": "Some of these results are doubtful; see the notes after them.", "structure": {"cell": {"a": 5.051, "b": 5.358, "c": 5.246, "beta": 95.29}, "sites": [["Lu", "2e", 0, 0.2409, 0.25], ["Nb", "2f", 0.5, 0.7088, 0.25], ["O", "4g", 0.2503, 0.0744, 0.5891], ["O", "4g", 0.2605, 0.4403, 0.9799]], "relaxed_in": "r²SCAN", "starting_structure": "a calculated one from the Materials Project"}, "values": {"gap_slope_with_pressure_meV_per_GPa": null, "gap_slope_with_log_volume_eV": null, "least_direct_gap_slope_with_log_volume_eV": null, "hydrostatic_bulk_modulus_GPa": 160}, "ground_state": {"method": "r²SCAN", "program": "dft", "energy_above_hull_meV_per_atom": 0, "band_gap_eV": 3.84, "magnetic_order": "none"}, "notes_on_the_results": {"notes": ["With 2% less and more volume (steps of 0.02 in ln V), and the shape and atoms relaxed, the pressure changes by +3.38 and −3.02 GPa, which is a bulk modulus of 160 GPa. Each 1% of volume changes a by 0.24%, b by 0.55% and c by 0.23%, and the angles too.", "The r²SCAN gap changes by +4 meV when squeezed and by +7 meV when stretched. Those make no single slope. The squeezed side alone gives a dE/d ln V of −0.22 eV and the stretched side 0.34, and neither counts as a result.", "The least direct gap changes by −14 meV when squeezed and by +26 meV when stretched. Those make no single slope. The squeezed side alone gives a dE/d ln V of 0.72 eV and the stretched side 1.30, and neither counts as a result."]}, "run_times": {"this_property": ["r²SCAN relaxation in a fixed cell, 9 runs (12 atoms, 280 k-points): from 13 s (1 step) to 26 s (6 steps) on 16 vCPUs (AMD EPYC), summing to 3.0 min.", "r²SCAN single point with band energies, 3 runs (12 atoms, 72 k-points): from 13 s (bands at 82 k-points) to 14 s (bands at 86 k-points) on 4 vCPUs (AMD EPYC), summing to 41 s.", "Together these used 50 vCPU-minutes."]}}